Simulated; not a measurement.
{"formula": "Pt3Bi2Sb", "space_group": "Cmcm", "property": "orbital make-up of the electronic states", "method": {"name": "r²SCAN, with Löwdin's projections of the states", "program": "our DFT code", "known_error": "In our tests on 61 crystals, our DFT code and VASP agreed within 0.05 eV on a centre and 1 point on a share nine times in ten, but another choice of orbitals often changes a share by 10 to 60% of itself, and typically moves a centre by 0.1 eV, or by 0.3 for an early metal's d and 0.7 for a metal's p."}, "notes": ["Our DFT code projects the states on free atoms' orbitals, made orthogonal by Löwdin's method, and our own script averages over energy, so counts and shares are approximate.", "A shell's centre is the mean energy of the middle 80% of its filled states, over all its element's atoms, and its marks are the means around their 10% and 90% points. Its count includes its share of the bonds, so a formally empty shell has one too.", "Energies are from the Fermi level, and states are counted down to −12 eV, or −17 for Bi 6s, Bi 6p, Sb 5s and Sb 5p. A shell may have gaps between its marks, so its centre is a mean and needn't be a level. Weight in a distant band can pull a mark far out, and the centre too.", "Densities of states are of both spins, and are converged to about 5%, except beside narrow peaks and in dips. Those at the Fermi level are averaged over about 0.1 eV, so beside a steep edge they take in its tail.", "The rest of the states lies in shells that aren't named, such as most elements' outer s, or in no orbital, as between the atoms. Most metals' empty p shells aren't projected on, so their neighbours' counts and shares take in part of that weight.", "These states are calculated without spin–orbit coupling, which would split Bi 6p, Pt 5d and Sb 5p."], "structure": {"cell": {"a": 12.968, "b": 7.449, "c": 5.534}, "sites": [["Pt", "4a", 0, 0, 0], ["Pt", "8e", 0.3477, 0, 0], ["Bi", "8g", 0.1711, 0.163, 0.25], ["Sb", "4c", 0, 0.6755, 0.25]], "relaxed_in": "r²SCAN", "starting_structure": "a calculated one from the Alexandria database"}, "values": {"filled_shells": {"Pt 5d": {"electrons_per_atom": 9.1, "centre_eV": -3.51, "lower_mark_eV": -5.5, "upper_mark_eV": -1.7}, "Bi 6s": {"electrons_per_atom": 1.9, "centre_eV": -11.09, "lower_mark_eV": -12.6, "upper_mark_eV": -3.9}, "Bi 6p": {"electrons_per_atom": 3.0, "centre_eV": -3.76, "lower_mark_eV": -6.5, "upper_mark_eV": -0.7}, "Sb 5s": {"electrons_per_atom": 1.7, "centre_eV": -9.83, "lower_mark_eV": -11.3, "upper_mark_eV": -2.6}, "Sb 5p": {"electrons_per_atom": 3.1, "centre_eV": -4.29, "lower_mark_eV": -6.5, "upper_mark_eV": -0.9}}, "states_at_the_fermi_level_per_eV_per_atom": 0.45, "mean_states_per_eV_per_atom_in_ranges_from_the_fermi_level": {"−1.5 to 0 eV": 0.5, "−0.3 to 0 eV": 0.45, "0 to 0.3 eV": 0.42, "0 to 1.5 eV": 0.42}, "shares_at_the_fermi_level_percent": {"Pt 5d": 35, "Bi 6p": 35, "Sb 5p": 16, "Bi 6s": 4, "Sb 5s": 2, "the rest": 8}, "states_at_the_fermi_level_per_eV_per_atom_of_its_element": {"Pt 5d": 0.31, "Bi 6s": 0.057, "Bi 6p": 0.47, "Sb 5s": 0.059, "Sb 5p": 0.43}}, "ground_state": {"method": "r²SCAN", "program": "our DFT code", "energy_above_hull_meV_per_atom": 0, "magnetic_order": "none"}, "notes_on_the_results": {"notes": ["Within 1.5 eV of the Fermi level the density of states, per eV and atom and averaged over about 0.1 eV, is highest (0.61) at −1.30 eV. Within 1.5 eV of the Fermi level it is lowest (0.35) at the upper end of that range."]}, "run_times": {"this_property": ["Our DFT code, r²SCAN single point with density of states (12 atoms, 252 k-points, 1,200-point k-mesh for the density of states): 38 s on 16 vCPUs (AMD EPYC)."]}}